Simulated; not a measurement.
{"material": "amorphous Ta₂Zr₂O₉ on GaN", "family": "amorphous insulators on GaN and silicon carbide", "design": {"channel": "GaN", "host": "Zr", "guest": "Ta", "share": 0.5, "nitrogen": 0}, "what": "one periodic stack of amorphous Ta₂Zr₂O₉ and GaN(0001), with two interfaces", "formula": "Ga120Ta16Zr16H18N120O81", "method": "Quenched from the melt with the learned potential PET-MAD, and partly relaxed in r²SCAN with the channel's inner planes held. The barriers use this stack's line-up, HSE06 edges for the channel, and dielectric-dependent PBE0 edges for the vibrating glass. The channel is two mirrored halves, whose backs are capped with hydrogen and face each other across a gap.", "check_against_measurements": {"summary": "Barriers for holes were compared with 18 photoemission values from three groups, mostly of simple oxides on GaN. A change of insulator within one group's values was 0.63 eV off, against 1.03 eV for predicting no change, but among the metal oxides alone it was hardly better than predicting no change. Barriers for electrons failed the same check (1.6 eV off, no better than no change), and oxynitrides, the interface's own dipole and the other properties are unchecked.", "properties": {"barrier for holes": {"bar": "missed, with an error in a change of 0.63 eV, where 0.5 was allowed and predicting no change gives 1.03", "least_change_taken_as_resolved": "0.65 eV"}}, "failed": {"barrier for electrons": "an error in a change of 1.63 eV, against a bar of 0.50 and 1.60 for predicting no change"}}, "known_limit": "Against 12 measured cases on GaN and SiC, ten of this method's conduction edges were within about 0.8 eV, as often high as low. MgO's was about 3 eV too low, and that of an oxide of Al and Ti 1.5 eV too high. So a change in the barrier for electrons between insulators was no better than predicting none.", "caveats": ["By our own rule, a cell is partly crystallised if its cations' strongest Bragg peak is over half a perfect crystal's. Glassy ones have 0.15 to 0.4 of it, and some lie between.", "The hybrid's gaps of these glasses can miss those of real films by about 2 eV either way. Silica's is 9.9 eV against a measured 8.9 (Afanas'ev and Stesmans, 2000), and MgO's barriers on GaN are 2.3 eV for holes and 0.1 for electrons, against a measured 1.2 and 2.8 (Supardan and colleagues, 2019)."], "against_photoemission": "This very pair wasn't compared. In the check's Ta₂O₅ on GaN, the insulator's conduction edge over the channel's valence edge is 0.78 eV above one group's measured value, and the barrier for holes is 0.44 eV above one group's measured value. In the check's ZrO₂ on GaN, the insulator's conduction edge over the channel's valence edge is 0.32 eV below one group's measured value, and the barrier for holes is 0.75 eV above one group's measured value. This design may miss by another amount.", "quench_ps": 13.8, "partly_crystallised": false, "strongest_bragg_peak_of_the_cations": 0.308, "barriers_ev": {"electrons": 1.354, "holes": 1.046}, "r2scan_gap_at_one_k_point_ev": 2.423, "largest_force_left_ev_angstrom": 0.468, "structure_from_learned_potential": {"lattice_angstrom": [[9.567, 5.524, 0.0], [-9.567, 5.524, 0.0], [0.0, 0.0, 46.84]], "sites_fractional": [["Ga", 0.998, 0.4966, 0.6], ["Ga", 0.1641, 0.832, 0.5997], ["Ga", 0.9984, 0.0019, 0.598], ["Ga", 0.1704, 0.3357, 0.5968], ["Ga", 0.3324, 0.6658, 0.5985], ["Ga", 0.3295, 0.1647, 0.5994], ["Ga", 0.4991, 0.4997, 0.594], ["Ga", 0.6644, 0.836, 0.6003], ["Ga", 0.4943, 0.9993, 0.5996], ["Ga", 0.6638, 0.3354, 0.5989], ["Ga", 0.833, 0.6697, 0.598], ["Ga", 0.8334, 0.1673, 0.5997], ["N", 0.1636, 0.6642, 0.5862], ["N", 0.3307, 0.9994, 0.5854], ["N", 0.1664, 0.1672, 0.5844], ["N", 0.3326, 0.5017, 0.5832], ["N", 0.4971, 0.8347, 0.5857], ["N", 0.4955, 0.3289, 0.5843], ["N", 0.667, 0.6719, 0.5846], ["N", 0.8308, 0.0006, 0.5853], ["N", 0.6644, 0.1671, 0.5865], ["N", 0.8339, 0.5012, 0.5856], ["N", 0.9998, 0.8352, 0.5856], ["N", 0.0002, 0.3315, 0.5855], ["Ga", 0.1661, 0.6662, 0.5441], ["Ga", 0.3332, 0.0, 0.5438], ["Ga", 0.1671, 0.1667, 0.5432], ["Ga", 0.3327, 0.5003, 0.5423], ["Ga", 0.4999, 0.8336, 0.5439], ["Ga", 0.4991, 0.3314, 0.543], ["Ga", 0.6676, 0.6688, 0.5432], ["Ga", 0.8328, 0.0001, 0.5438], ["Ga", 0.6663, 0.1665, 0.5442], ["Ga", 0.8337, 0.5001, 0.5438], ["Ga", 0.0005, 0.8338, 0.5437], ["Ga", 0.9997, 0.3329, 0.5437], ["N", 0.0, 0.5, 0.5299], ["N", 0.1667, 0.8333, 0.5299], ["N", 0.0, 0.0, 0.5299], ["N", 0.1667, 0.3333, 0.5299], ["N", 0.3333, 0.6667, 0.5299], ["N", 0.3333, 0.1667, 0.5299], ["N", 0.5, 0.5, 0.5299], ["N", 0.6667, 0.8333, 0.5299], ["N", 0.5, 0.0, 0.5299], ["N", 0.6667, 0.3333, 0.5299], ["N", 0.8333, 0.6667, 0.5299], ["N", 0.8333, 0.1667, 0.5299], ["Ga", 0.0, 0.5, 0.4881], ["Ga", 0.1667, 0.8333, 0.4881], ["Ga", 0.0, 0.0, 0.4881], ["Ga", 0.1667, 0.3333, 0.4881], ["Ga", 0.3333, 0.6667, 0.4881], ["Ga", 0.3333, 0.1667, 0.4881], ["Ga", 0.5, 0.5, 0.4881], ["Ga", 0.6667, 0.8333, 0.4881], ["Ga", 0.5, 0.0, 0.4881], ["Ga", 0.6667, 0.3333, 0.4881], ["Ga", 0.8333, 0.6667, 0.4881], ["Ga", 0.8333, 0.1667, 0.4881], ["N", 0.1667, 0.6667, 0.4744], ["N", 0.3333, 1.0, 0.4744], ["N", 0.1667, 0.1667, 0.4744], ["N", 0.3333, 0.5, 0.4744], ["N", 0.5, 0.8333, 0.4744], ["N", 0.5, 0.3333, 0.4744], ["N", 0.6667, 0.6667, 0.4744], ["N", 0.8333, 1.0, 0.4744], ["N", 0.6667, 0.1667, 0.4744], ["N", 0.8333, 0.5, 0.4744], ["N", 0.0, 0.8333, 0.4744], ["N", 1.0, 0.3333, 0.4744], ["Ga", 0.1667, 0.6667, 0.4327], ["Ga", 0.3333, 1.0, 0.4327], ["Ga", 0.1667, 0.1667, 0.4327], ["Ga", 0.3333, 0.5, 0.4327], ["Ga", 0.5, 0.8333, 0.4327], ["Ga", 0.5, 0.3333, 0.4327], ["Ga", 0.6667, 0.6667, 0.4327], ["Ga", 0.8333, 1.0, 0.4327], ["Ga", 0.6667, 0.1667, 0.4327], ["Ga", 0.8333, 0.5, 0.4327], ["Ga", 0.0, 0.8333, 0.4327], ["Ga", 1.0, 0.3333, 0.4327], ["N", 0.0, 0.5, 0.419], ["N", 0.1667, 0.8333, 0.419], ["N", 0.0, 0.0, 0.419], ["N", 0.1667, 0.3333, 0.419], ["N", 0.3333, 0.6667, 0.419], ["N", 0.3333, 0.1667, 0.419], ["N", 0.5, 0.5, 0.419], ["N", 0.6667, 0.8333, 0.419], ["N", 0.5, 0.0, 0.419], ["N", 0.6667, 0.3333, 0.419], ["N", 0.8333, 0.6667, 0.419], ["N", 0.8333, 0.1667, 0.419], ["Ga", 0.0, 0.5, 0.3772], ["Ga", 0.1667, 0.8333, 0.3772], ["Ga", 0.0, 0.0, 0.3772], ["Ga", 0.1667, 0.3333, 0.3772], ["Ga", 0.3333, 0.6667, 0.3772], ["Ga", 0.3333, 0.1667, 0.3772], ["Ga", 0.5, 0.5, 0.3772], ["Ga", 0.6667, 0.8333, 0.3772], ["Ga", 0.5, 0.0, 0.3772], ["Ga", 0.6667, 0.3333, 0.3772], ["Ga", 0.8333, 0.6667, 0.3772], ["Ga", 0.8333, 0.1667, 0.3772], ["N", 0.1667, 0.6667, 0.3635], ["N", 0.3333, 1.0, 0.3635], ["N", 0.1667, 0.1667, 0.3635], ["N", 0.3333, 0.5, 0.3635], ["N", 0.5, 0.8333, 0.3635], ["N", 0.5, 0.3333, 0.3635], ["N", 0.6667, 0.6667, 0.3635], ["N", 0.8333, 1.0, 0.3635], ["N", 0.6667, 0.1667, 0.3635], ["N", 0.8333, 0.5, 0.3635], ["N", 0.0, 0.8333, 0.3635], ["N", 1.0, 0.3333, 0.3635], ["H", 0.3333, 1.0, 0.3418], ["H", 0.1667, 0.1667, 0.3418], ["H", 0.3333, 0.5, 0.3418], ["H", 0.5, 0.8333, 0.3418], ["H", 0.6667, 0.6667, 0.3418], ["H", 0.6667, 0.1667, 0.3418], ["H", 0.8333, 0.5, 0.3418], ["H", 0.0, 0.8333, 0.3418], ["H", 1.0, 0.3333, 0.3418], ["Ga", 0.9954, 0.4957, 0.0003], ["Ga", 0.1672, 0.8362, 0.9988], ["Ga", 0.0021, 0.998, 0.9999], ["Ga", 0.1637, 0.3312, 0.9997], ["Ga", 0.334, 0.6688, 0.0069], ["Ga", 0.3373, 0.1687, 0.9986], ["Ga", 0.501, 0.4986, 0.001], ["Ga", 0.662, 0.8301, 0.0004], ["Ga", 0.5043, 0.005, 0.9977], ["Ga", 0.6698, 0.3354, 0.0009], ["Ga", 0.8369, 0.6664, 0.0007], ["Ga", 0.8361, 0.1679, 0.0003], ["N", 0.165, 0.6672, 0.0129], ["N", 0.3376, 0.0028, 0.0126], ["N", 0.17, 0.1673, 0.0133], ["N", 0.3313, 0.4996, 0.0138], ["N", 0.4979, 0.8379, 0.0148], ["N", 0.5006, 0.3321, 0.0141], ["N", 0.6664, 0.6658, 0.0134], ["N", 0.8325, 0.9965, 0.0131], ["N", 0.6697, 0.1671, 0.0135], ["N", 0.8328, 0.4992, 0.0156], ["N", 0.0027, 0.8349, 0.0143], ["N", 0.0017, 0.3322, 0.0145], ["Ga", 0.1645, 0.6669, 0.0556], ["Ga", 0.3345, 0.0009, 0.0545], ["Ga", 0.1676, 0.1664, 0.0549], ["Ga", 0.3327, 0.4982, 0.0561], ["Ga", 0.5013, 0.8361, 0.0563], ["Ga", 0.4999, 0.3323, 0.0554], ["Ga", 0.6672, 0.6666, 0.0552], ["Ga", 0.8338, 0.9997, 0.055], ["Ga", 0.6671, 0.1667, 0.0551], ["Ga", 0.8328, 0.4997, 0.056], ["Ga", 0.0004, 0.8338, 0.0554], ["Ga", 0.0002, 0.333, 0.0556], ["N", 0.0, 0.5, 0.0691], ["N", 0.1667, 0.8333, 0.0691], ["N", 0.0, 0.0, 0.0691], ["N", 0.1667, 0.3333, 0.0691], ["N", 0.3333, 0.6667, 0.0691], ["N", 0.3333, 0.1667, 0.0691], ["N", 0.5, 0.5, 0.0691], ["N", 0.6667, 0.8333, 0.0691], ["N", 0.5, 0.0, 0.0691], ["N", 0.6667, 0.3333, 0.0691], ["N", 0.8333, 0.6667, 0.0691], ["N", 0.8333, 0.1667, 0.0691], ["Ga", 0.0, 0.5, 0.1109], ["Ga", 0.1667, 0.8333, 0.1109], ["Ga", 0.0, 0.0, 0.1109], ["Ga", 0.1667, 0.3333, 0.1109], ["Ga", 0.3333, 0.6667, 0.1109], ["Ga", 0.3333, 0.1667, 0.1109], ["Ga", 0.5, 0.5, 0.1109], ["Ga", 0.6667, 0.8333, 0.1109], ["Ga", 0.5, 0.0, 0.1109], ["Ga", 0.6667, 0.3333, 0.1109], ["Ga", 0.8333, 0.6667, 0.1109], ["Ga", 0.8333, 0.1667, 0.1109], ["N", 0.1667, 0.6667, 0.1246], ["N", 0.3333, 1.0, 0.1246], ["N", 0.1667, 0.1667, 0.1246], ["N", 0.3333, 0.5, 0.1246], ["N", 0.5, 0.8333, 0.1246], ["N", 0.5, 0.3333, 0.1246], ["N", 0.6667, 0.6667, 0.1246], ["N", 0.8333, 1.0, 0.1246], ["N", 0.6667, 0.1667, 0.1246], ["N", 0.8333, 0.5, 0.1246], ["N", 0.0, 0.8333, 0.1246], ["N", 1.0, 0.3333, 0.1246], ["Ga", 0.1667, 0.6667, 0.1663], ["Ga", 0.3333, 1.0, 0.1663], ["Ga", 0.1667, 0.1667, 0.1663], ["Ga", 0.3333, 0.5, 0.1663], ["Ga", 0.5, 0.8333, 0.1663], ["Ga", 0.5, 0.3333, 0.1663], ["Ga", 0.6667, 0.6667, 0.1663], ["Ga", 0.8333, 1.0, 0.1663], ["Ga", 0.6667, 0.1667, 0.1663], ["Ga", 0.8333, 0.5, 0.1663], ["Ga", 0.0, 0.8333, 0.1663], ["Ga", 1.0, 0.3333, 0.1663], ["N", 0.0, 0.5, 0.18], ["N", 0.1667, 0.8333, 0.18], ["N", 0.0, 0.0, 0.18], ["N", 0.1667, 0.3333, 0.18], ["N", 0.3333, 0.6667, 0.18], ["N", 0.3333, 0.1667, 0.18], ["N", 0.5, 0.5, 0.18], ["N", 0.6667, 0.8333, 0.18], ["N", 0.5, 0.0, 0.18], ["N", 0.6667, 0.3333, 0.18], ["N", 0.8333, 0.6667, 0.18], ["N", 0.8333, 0.1667, 0.18], ["Ga", 0.0, 0.5, 0.2218], ["Ga", 0.1667, 0.8333, 0.2218], ["Ga", 0.0, 0.0, 0.2218], ["Ga", 0.1667, 0.3333, 0.2218], ["Ga", 0.3333, 0.6667, 0.2218], ["Ga", 0.3333, 0.1667, 0.2218], ["Ga", 0.5, 0.5, 0.2218], ["Ga", 0.6667, 0.8333, 0.2218], ["Ga", 0.5, 0.0, 0.2218], ["Ga", 0.6667, 0.3333, 0.2218], ["Ga", 0.8333, 0.6667, 0.2218], ["Ga", 0.8333, 0.1667, 0.2218], ["N", 0.1667, 0.6667, 0.2355], ["N", 0.3333, 1.0, 0.2355], ["N", 0.1667, 0.1667, 0.2355], ["N", 0.3333, 0.5, 0.2355], ["N", 0.5, 0.8333, 0.2355], ["N", 0.5, 0.3333, 0.2355], ["N", 0.6667, 0.6667, 0.2355], ["N", 0.8333, 1.0, 0.2355], ["N", 0.6667, 0.1667, 0.2355], ["N", 0.8333, 0.5, 0.2355], ["N", 0.0, 0.8333, 0.2355], ["N", 1.0, 0.3333, 0.2355], ["H", 0.3333, 1.0, 0.2572], ["H", 0.1667, 0.1667, 0.2572], ["H", 0.3333, 0.5, 0.2572], ["H", 0.5, 0.8333, 0.2572], ["H", 0.6667, 0.6667, 0.2572], ["H", 0.6667, 0.1667, 0.2572], ["H", 0.8333, 0.5, 0.2572], ["H", 0.0, 0.8333, 0.2572], ["H", 1.0, 0.3333, 0.2572], ["O", 0.6598, 0.8686, 0.6387], ["Zr", 0.0508, 0.5216, 0.8725], ["O", 0.5051, 0.5014, 0.6333], ["Zr", 0.2029, 0.8782, 0.7683], ["O", 0.9166, 0.3368, 0.8556], ["Ta", 0.3679, 0.5089, 0.6589], ["O", 0.7301, 0.0899, 0.8506], ["O", 0.9874, 0.4562, 0.6384], ["O", 0.5076, 0.128, 0.8539], ["O", 0.3502, 0.1796, 0.9572], ["O", 0.0954, 0.9766, 0.777], ["O", 0.5509, 0.5714, 0.6821], ["Zr", 0.4441, 0.5211, 0.7226], ["O", 0.477, 0.5469, 0.8677], ["O", 0.0127, 0.0401, 0.6365], ["O", 0.3566, 0.0466, 0.9092], ["Zr", 0.1677, 0.9782, 0.9316], ["Zr", 0.6521, 0.0114, 0.6607], ["O", 0.0269, 0.013, 0.9602], ["O", 0.3311, 0.5779, 0.6935], ["O", 0.1816, 0.0512, 0.688], ["O", 0.4611, 0.1309, 0.6947], ["O", 0.0209, 0.1569, 0.8322], ["O", 0.5187, 0.7697, 0.8008], ["O", 0.3136, 0.4992, 0.9204], ["O", 0.5285, 0.3699, 0.7229], ["O", 0.7426, 0.609, 0.9144], ["O", 0.8603, 0.9555, 0.8708], ["Ta", 0.3278, 0.337, 0.9366], ["O", 0.5993, 0.6563, 0.7484], ["O", 0.0367, 0.1861, 0.7766], ["O", 0.292, 0.3319, 0.7422], ["O", 0.0452, 0.4793, 0.6961], ["O", 0.5973, 0.8106, 0.9641], ["O", 0.6894, 0.3636, 0.9069], ["Ta", 0.4083, 0.6381, 0.8947], ["O", 0.4147, 0.8095, 0.9064], ["O", 0.0358, 0.9244, 0.8306], ["O", 0.1763, 0.8369, 0.6384], ["O", 0.7655, 0.2529, 0.6877], ["O", 0.259, 0.4659, 0.8074], ["Ta", 0.9424, 0.3353, 0.6693], ["O", 0.0036, 0.6445, 0.8512], ["O", 0.2385, 0.8805, 0.867], ["O", 0.625, 0.1727, 0.7398], ["O", 0.3445, 0.6348, 0.6368], ["O", 0.3167, 0.5781, 0.7457], ["Zr", 0.1776, 0.3913, 0.7691], ["O", 0.6009, 0.0758, 0.9049], ["Zr", 0.4193, 0.6022, 0.8282], ["Zr", 0.4763, 0.9904, 0.7253], ["Zr", 0.1919, 0.6246, 0.7203], ["O", 0.606, 0.7526, 0.905], ["O", 0.4025, 0.8822, 0.7651], ["O", 0.028, 0.2265, 0.6778], ["O", 0.8131, 0.6458, 0.7802], ["O", 0.0576, 0.4672, 0.7579], ["O", 0.8222, 0.1731, 0.6395], ["Ta", 0.6826, 0.6975, 0.7841], ["O", 0.6658, 0.3375, 0.9615], ["O", 0.6132, 0.0971, 0.8035], ["O", 0.8596, 0.6597, 0.9632], ["O", 0.4587, 0.3577, 0.9073], ["Ta", 0.4357, 0.9784, 0.8775], ["O", 0.5599, 0.5624, 0.8099], ["O", 0.8253, 0.3882, 0.803], ["O", 0.2984, 0.1401, 0.6388], ["O", 0.0997, 0.7147, 0.743], ["O", 0.2138, 0.3467, 0.6365], ["Ta", 0.6817, 0.3314, 0.7162], ["O", 0.8186, 0.9626, 0.9243], ["Ta", 0.8123, 0.8018, 0.8969], ["O", 0.3153, 0.329, 0.6839], ["O", 0.1527, 0.3027, 0.96], ["Ta", 0.4739, 0.9191, 0.806], ["Ta", 0.9925, 0.031, 0.7997], ["O", 0.972, 0.2203, 0.9009], ["Zr", 0.5426, 0.1954, 0.9305], ["O", 0.9963, 0.5501, 0.9082], ["Ta", 0.9836, 0.1401, 0.9371], ["Zr", 0.3023, 0.9655, 0.666], ["Zr", 0.3334, 0.1963, 0.717], ["Ta", 0.9055, 0.1405, 0.8631], ["O", 0.3175, 0.0451, 0.7423], ["O", 0.596, 0.9483, 0.7001], ["O", 0.651, 0.3672, 0.637], ["Zr", 0.7157, 0.2615, 0.835], ["O", 0.8149, 0.6706, 0.6374], ["O", 0.0801, 0.7128, 0.7987], ["O", 0.4534, 0.8565, 0.8461], ["O", 0.5369, 0.0331, 0.9583], ["O", 0.8602, 0.1595, 0.9614], ["O", 0.298, 0.8348, 0.6995], ["Ta", 0.1521, 0.1662, 0.6603], ["Zr", 0.6118, 0.9217, 0.9314], ["O", 0.4511, 0.4573, 0.9637], ["O", 0.2668, 0.5917, 0.8651], ["Zr", 0.9289, 0.5368, 0.7757], ["O", 0.168, 0.1677, 0.9185], ["O", 0.9668, 0.4679, 0.963], ["Zr", 0.8454, 0.5082, 0.9389], ["O", 0.9969, 0.8571, 0.9074], ["O", 0.8059, 0.896, 0.7928], ["O", 0.7469, 0.6762, 0.8656], ["O", 0.2997, 0.9268, 0.8108], ["O", 0.1836, 0.8642, 0.9606], ["Ta", 0.12, 0.8194, 0.8347], ["O", 0.6717, 0.4062, 0.8527], ["Ta", 0.6318, 0.485, 0.8834], ["O", 0.7535, 0.4893, 0.6881], ["O", 0.81, 0.4527, 0.7407], ["O", 0.4824, 0.0011, 0.6407], ["Ta", 0.674, 0.5236, 0.657]]}, "structure_after_r2scan": {"lattice_angstrom": [[9.567, 5.524, 0.0], [-9.567, 5.524, 0.0], [0.0, 0.0, 46.84]], "sites_fractional": [["Ga", 0.0006, 0.4991, 0.5996], ["Ga", 0.1676, 0.835, 0.5999], ["Ga", 0.0011, 0.0044, 0.5984], ["Ga", 0.1737, 0.3382, 0.5971], ["Ga", 0.3347, 0.6672, 0.5986], ["Ga", 0.3323, 0.168, 0.5993], ["Ga", 0.502, 0.5021, 0.5939], ["Ga", 0.6669, 0.8377, 0.6], ["Ga", 0.4981, 0.0024, 0.5994], ["Ga", 0.6665, 0.3375, 0.5987], ["Ga", 0.836, 0.6718, 0.5976], ["Ga", 0.8375, 0.1708, 0.5996], ["N", 0.1665, 0.6669, 0.5862], ["N", 0.3339, 0.0024, 0.5853], ["N", 0.1687, 0.1695, 0.5844], ["N", 0.3355, 0.5036, 0.5831], ["N", 0.4992, 0.8365, 0.5856], ["N", 0.4983, 0.3316, 0.5842], ["N", 0.6698, 0.6738, 0.5844], ["N", 0.834, 0.0031, 0.5854], ["N", 0.668, 0.1697, 0.5863], ["N", 0.8363, 0.5032, 0.5853], ["N", 0.003, 0.838, 0.5856], ["N", 0.0038, 0.3345, 0.5853], ["Ga", 0.1665, 0.6667, 0.5442], ["Ga", 0.3336, 0.0004, 0.5439], ["Ga", 0.1673, 0.167, 0.5433], ["Ga", 0.3329, 0.5005, 0.5424], ["Ga", 0.5, 0.8339, 0.544], ["Ga", 0.4993, 0.3317, 0.543], ["Ga", 0.668, 0.6691, 0.5431], ["Ga", 0.8333, 0.0005, 0.5439], ["Ga", 0.6667, 0.1668, 0.5442], ["Ga", 0.834, 0.5003, 0.5437], ["Ga", 0.001, 0.8344, 0.5438], ["Ga", 0.0002, 0.3332, 0.5437], ["N", 0.0, 0.5, 0.5299], ["N", 0.1667, 0.8333, 0.5299], ["N", 0.0, 0.0, 0.5299], ["N", 0.1667, 0.3333, 0.5299], ["N", 0.3333, 0.6667, 0.5299], ["N", 0.3333, 0.1667, 0.5299], ["N", 0.5, 0.5, 0.5299], ["N", 0.6667, 0.8333, 0.5299], ["N", 0.5, 0.0, 0.5299], ["N", 0.6667, 0.3333, 0.5299], ["N", 0.8333, 0.6667, 0.5299], ["N", 0.8333, 0.1667, 0.5299], ["Ga", 0.0, 0.5, 0.4881], ["Ga", 0.1667, 0.8333, 0.4881], ["Ga", 0.0, 0.0, 0.4881], ["Ga", 0.1667, 0.3333, 0.4881], ["Ga", 0.3333, 0.6667, 0.4881], ["Ga", 0.3333, 0.1667, 0.4881], ["Ga", 0.5, 0.5, 0.4881], ["Ga", 0.6667, 0.8333, 0.4881], ["Ga", 0.5, 0.0, 0.4881], ["Ga", 0.6667, 0.3333, 0.4881], ["Ga", 0.8333, 0.6667, 0.4881], ["Ga", 0.8333, 0.1667, 0.4881], ["N", 0.1667, 0.6667, 0.4744], ["N", 0.3333, 1.0, 0.4744], ["N", 0.1667, 0.1667, 0.4744], ["N", 0.3333, 0.5, 0.4744], ["N", 0.5, 0.8333, 0.4744], ["N", 0.5, 0.3333, 0.4744], ["N", 0.6667, 0.6667, 0.4744], ["N", 0.8333, 1.0, 0.4744], ["N", 0.6667, 0.1667, 0.4744], ["N", 0.8333, 0.5, 0.4744], ["N", 0.0, 0.8333, 0.4744], ["N", 1.0, 0.3333, 0.4744], ["Ga", 0.1667, 0.6667, 0.4327], ["Ga", 0.3333, 1.0, 0.4327], ["Ga", 0.1667, 0.1667, 0.4327], ["Ga", 0.3333, 0.5, 0.4327], ["Ga", 0.5, 0.8333, 0.4327], ["Ga", 0.5, 0.3333, 0.4327], ["Ga", 0.6667, 0.6667, 0.4327], ["Ga", 0.8333, 1.0, 0.4327], ["Ga", 0.6667, 0.1667, 0.4327], ["Ga", 0.8333, 0.5, 0.4327], ["Ga", 0.0, 0.8333, 0.4327], ["Ga", 1.0, 0.3333, 0.4327], ["N", 0.0, 0.5, 0.419], ["N", 0.1667, 0.8333, 0.419], ["N", 0.0, 0.0, 0.419], ["N", 0.1667, 0.3333, 0.419], ["N", 0.3333, 0.6667, 0.419], ["N", 0.3333, 0.1667, 0.419], ["N", 0.5, 0.5, 0.419], ["N", 0.6667, 0.8333, 0.419], ["N", 0.5, 0.0, 0.419], ["N", 0.6667, 0.3333, 0.419], ["N", 0.8333, 0.6667, 0.419], ["N", 0.8333, 0.1667, 0.419], ["Ga", 0.0, 0.5, 0.3772], ["Ga", 0.1667, 0.8333, 0.3772], ["Ga", 0.0, 0.0, 0.3772], ["Ga", 0.1667, 0.3333, 0.3772], ["Ga", 0.3333, 0.6667, 0.3772], ["Ga", 0.3333, 0.1667, 0.3772], ["Ga", 0.5, 0.5, 0.3772], ["Ga", 0.6667, 0.8333, 0.3772], ["Ga", 0.5, 0.0, 0.3772], ["Ga", 0.6667, 0.3333, 0.3772], ["Ga", 0.8333, 0.6667, 0.3772], ["Ga", 0.8333, 0.1667, 0.3772], ["N", 0.1667, 0.6667, 0.3635], ["N", 0.3333, 1.0, 0.3635], ["N", 0.1667, 0.1667, 0.3635], ["N", 0.3333, 0.5, 0.3635], ["N", 0.5, 0.8333, 0.3635], ["N", 0.5, 0.3333, 0.3635], ["N", 0.6667, 0.6667, 0.3635], ["N", 0.8333, 1.0, 0.3635], ["N", 0.6667, 0.1667, 0.3635], ["N", 0.8333, 0.5, 0.3635], ["N", 0.0, 0.8333, 0.3635], ["N", 1.0, 0.3333, 0.3635], ["H", 0.3333, 1.0, 0.3418], ["H", 0.1667, 0.1667, 0.3418], ["H", 0.3333, 0.5, 0.3418], ["H", 0.5, 0.8333, 0.3418], ["H", 0.6667, 0.6667, 0.3418], ["H", 0.6667, 0.1667, 0.3418], ["H", 0.8333, 0.5, 0.3418], ["H", 0.0, 0.8333, 0.3418], ["H", 1.0, 0.3333, 0.3418], ["Ga", 0.9943, 0.4946, 0.9998], ["Ga", 0.1662, 0.8345, 0.9989], ["Ga", 0.0013, 0.9969, 0.0004], ["Ga", 0.1626, 0.3295, 0.9996], ["Ga", 0.3346, 0.6688, 0.0065], ["Ga", 0.3362, 0.1673, 0.9985], ["Ga", 0.4998, 0.497, 0.0009], ["Ga", 0.6613, 0.8285, 0.0016], ["Ga", 0.503, 0.0041, 0.9986], ["Ga", 0.6682, 0.3337, 0.0011], ["Ga", 0.8357, 0.6656, 0.0009], ["Ga", 0.8346, 0.1662, 0.0], ["N", 0.1643, 0.6656, 0.0128], ["N", 0.3357, 0.0015, 0.0128], ["N", 0.1696, 0.1666, 0.0133], ["N", 0.3304, 0.4987, 0.0136], ["N", 0.4974, 0.8377, 0.0153], ["N", 0.4995, 0.3305, 0.0142], ["N", 0.6651, 0.6634, 0.0139], ["N", 0.8325, 0.9962, 0.0133], ["N", 0.6696, 0.1666, 0.0137], ["N", 0.832, 0.4981, 0.0154], ["N", 0.002, 0.8336, 0.0144], ["N", 0.0004, 0.3309, 0.0141], ["Ga", 0.1644, 0.6667, 0.0555], ["Ga", 0.3341, 0.0008, 0.0546], ["Ga", 0.1677, 0.1665, 0.055], ["Ga", 0.3326, 0.4982, 0.0559], ["Ga", 0.5008, 0.8359, 0.0565], ["Ga", 0.4998, 0.3321, 0.0554], ["Ga", 0.6669, 0.6659, 0.0554], ["Ga", 0.8339, 1.0, 0.0552], ["Ga", 0.6672, 0.1668, 0.0552], ["Ga", 0.8327, 0.4995, 0.0559], ["Ga", 0.0003, 0.8336, 0.0555], ["Ga", 0.9999, 0.3329, 0.0554], ["N", 0.0, 0.5, 0.0691], ["N", 0.1667, 0.8333, 0.0691], ["N", 0.0, 0.0, 0.0691], ["N", 0.1667, 0.3333, 0.0691], ["N", 0.3333, 0.6667, 0.0691], ["N", 0.3333, 0.1667, 0.0691], ["N", 0.5, 0.5, 0.0691], ["N", 0.6667, 0.8333, 0.0691], ["N", 0.5, 0.0, 0.0691], ["N", 0.6667, 0.3333, 0.0691], ["N", 0.8333, 0.6667, 0.0691], ["N", 0.8333, 0.1667, 0.0691], ["Ga", 0.0, 0.5, 0.1109], ["Ga", 0.1667, 0.8333, 0.1109], ["Ga", 0.0, 0.0, 0.1109], ["Ga", 0.1667, 0.3333, 0.1109], ["Ga", 0.3333, 0.6667, 0.1109], ["Ga", 0.3333, 0.1667, 0.1109], ["Ga", 0.5, 0.5, 0.1109], ["Ga", 0.6667, 0.8333, 0.1109], ["Ga", 0.5, 0.0, 0.1109], ["Ga", 0.6667, 0.3333, 0.1109], ["Ga", 0.8333, 0.6667, 0.1109], ["Ga", 0.8333, 0.1667, 0.1109], ["N", 0.1667, 0.6667, 0.1246], ["N", 0.3333, 1.0, 0.1246], ["N", 0.1667, 0.1667, 0.1246], ["N", 0.3333, 0.5, 0.1246], ["N", 0.5, 0.8333, 0.1246], ["N", 0.5, 0.3333, 0.1246], ["N", 0.6667, 0.6667, 0.1246], ["N", 0.8333, 1.0, 0.1246], ["N", 0.6667, 0.1667, 0.1246], ["N", 0.8333, 0.5, 0.1246], ["N", 0.0, 0.8333, 0.1246], ["N", 1.0, 0.3333, 0.1246], ["Ga", 0.1667, 0.6667, 0.1663], ["Ga", 0.3333, 1.0, 0.1663], ["Ga", 0.1667, 0.1667, 0.1663], ["Ga", 0.3333, 0.5, 0.1663], ["Ga", 0.5, 0.8333, 0.1663], ["Ga", 0.5, 0.3333, 0.1663], ["Ga", 0.6667, 0.6667, 0.1663], ["Ga", 0.8333, 1.0, 0.1663], ["Ga", 0.6667, 0.1667, 0.1663], ["Ga", 0.8333, 0.5, 0.1663], ["Ga", 0.0, 0.8333, 0.1663], ["Ga", 1.0, 0.3333, 0.1663], ["N", 0.0, 0.5, 0.18], ["N", 0.1667, 0.8333, 0.18], ["N", 0.0, 0.0, 0.18], ["N", 0.1667, 0.3333, 0.18], ["N", 0.3333, 0.6667, 0.18], ["N", 0.3333, 0.1667, 0.18], ["N", 0.5, 0.5, 0.18], ["N", 0.6667, 0.8333, 0.18], ["N", 0.5, 0.0, 0.18], ["N", 0.6667, 0.3333, 0.18], ["N", 0.8333, 0.6667, 0.18], ["N", 0.8333, 0.1667, 0.18], ["Ga", 0.0, 0.5, 0.2218], ["Ga", 0.1667, 0.8333, 0.2218], ["Ga", 0.0, 0.0, 0.2218], ["Ga", 0.1667, 0.3333, 0.2218], ["Ga", 0.3333, 0.6667, 0.2218], ["Ga", 0.3333, 0.1667, 0.2218], ["Ga", 0.5, 0.5, 0.2218], ["Ga", 0.6667, 0.8333, 0.2218], ["Ga", 0.5, 0.0, 0.2218], ["Ga", 0.6667, 0.3333, 0.2218], ["Ga", 0.8333, 0.6667, 0.2218], ["Ga", 0.8333, 0.1667, 0.2218], ["N", 0.1667, 0.6667, 0.2355], ["N", 0.3333, 1.0, 0.2355], ["N", 0.1667, 0.1667, 0.2355], ["N", 0.3333, 0.5, 0.2355], ["N", 0.5, 0.8333, 0.2355], ["N", 0.5, 0.3333, 0.2355], ["N", 0.6667, 0.6667, 0.2355], ["N", 0.8333, 1.0, 0.2355], ["N", 0.6667, 0.1667, 0.2355], ["N", 0.8333, 0.5, 0.2355], ["N", 0.0, 0.8333, 0.2355], ["N", 1.0, 0.3333, 0.2355], ["H", 0.3333, 1.0, 0.2572], ["H", 0.1667, 0.1667, 0.2572], ["H", 0.3333, 0.5, 0.2572], ["H", 0.5, 0.8333, 0.2572], ["H", 0.6667, 0.6667, 0.2572], ["H", 0.6667, 0.1667, 0.2572], ["H", 0.8333, 0.5, 0.2572], ["H", 0.0, 0.8333, 0.2572], ["H", 1.0, 0.3333, 0.2572], ["O", 0.6642, 0.8708, 0.6382], ["Zr", 0.0291, 0.5069, 0.873], ["O", 0.5141, 0.5084, 0.633], ["Zr", 0.2408, 0.8765, 0.7697], ["O", 0.8849, 0.3143, 0.8573], ["Ta", 0.3806, 0.5152, 0.6589], ["O", 0.7193, 0.0731, 0.8384], ["O", 0.9941, 0.464, 0.638], ["O", 0.4957, 0.065, 0.854], ["O", 0.3437, 0.1712, 0.9573], ["O", 0.1624, 0.9966, 0.7891], ["O", 0.5634, 0.572, 0.682], ["Zr", 0.4569, 0.5313, 0.7228], ["O", 0.4728, 0.5434, 0.8691], ["O", 0.0223, 0.0463, 0.6368], ["O", 0.348, 0.034, 0.9103], ["Zr", 0.1555, 0.9685, 0.9321], ["Zr", 0.6634, 0.0179, 0.6599], ["O", 0.0237, 0.008, 0.9608], ["O", 0.3681, 0.6084, 0.6925], ["O", 0.1928, 0.0642, 0.6882], ["O", 0.4745, 0.1494, 0.6944], ["O", 0.022, 0.146, 0.8381], ["O", 0.5549, 0.8181, 0.805], ["O", 0.3154, 0.4917, 0.9201], ["O", 0.5417, 0.3815, 0.7231], ["O", 0.7182, 0.5986, 0.9162], ["O", 0.8158, 0.9357, 0.8712], ["Ta", 0.3208, 0.332, 0.937], ["O", 0.609, 0.6753, 0.7478], ["O", 0.0918, 0.2006, 0.7835], ["O", 0.3138, 0.3441, 0.7437], ["O", 0.0692, 0.4943, 0.6948], ["O", 0.5932, 0.7997, 0.9657], ["O", 0.6815, 0.357, 0.9068], ["Ta", 0.3978, 0.6354, 0.8942], ["O", 0.401, 0.7969, 0.9137], ["O", 0.0376, 0.9133, 0.8372], ["O", 0.1866, 0.8493, 0.6383], ["O", 0.7782, 0.263, 0.6879], ["O", 0.3026, 0.5078, 0.808], ["Ta", 0.9536, 0.347, 0.6695], ["O", 0.997, 0.6315, 0.8487], ["O", 0.2287, 0.8446, 0.8697], ["O", 0.6395, 0.1857, 0.7399], ["O", 0.3479, 0.6353, 0.6366], ["O", 0.3117, 0.5749, 0.7434], ["Zr", 0.2045, 0.4075, 0.7724], ["O", 0.5954, 0.0636, 0.9063], ["Zr", 0.4641, 0.6384, 0.8291], ["Zr", 0.4934, 0.005, 0.7245], ["Zr", 0.2256, 0.6551, 0.7152], ["O", 0.5987, 0.7525, 0.906], ["O", 0.4136, 0.8784, 0.7578], ["O", 0.0328, 0.2318, 0.678], ["O", 0.8324, 0.6586, 0.7743], ["O", 0.0505, 0.4401, 0.7683], ["O", 0.8316, 0.1808, 0.6392], ["Ta", 0.717, 0.7234, 0.7809], ["O", 0.6586, 0.3311, 0.9617], ["O", 0.5855, 0.1212, 0.801], ["O", 0.8517, 0.658, 0.9633], ["O", 0.4466, 0.3413, 0.9075], ["Ta", 0.4144, 0.9392, 0.8843], ["O", 0.6051, 0.6056, 0.81], ["O", 0.827, 0.4128, 0.804], ["O", 0.3085, 0.1528, 0.6388], ["O", 0.1228, 0.709, 0.744], ["O", 0.2211, 0.3518, 0.6365], ["Ta", 0.6919, 0.3409, 0.7157], ["O", 0.8176, 0.9495, 0.9259], ["Ta", 0.7973, 0.7864, 0.8976], ["O", 0.3192, 0.3406, 0.6849], ["O", 0.1454, 0.297, 0.96], ["Ta", 0.5195, 0.9571, 0.821], ["Ta", 0.034, 0.0385, 0.8042], ["O", 0.9499, 0.1971, 0.9002], ["Zr", 0.5365, 0.1879, 0.9312], ["O", 0.9774, 0.5496, 0.9077], ["Ta", 0.9764, 0.1313, 0.9366], ["Zr", 0.3162, 0.9855, 0.6645], ["Zr", 0.3434, 0.2039, 0.7183], ["Ta", 0.8801, 0.1217, 0.8618], ["O", 0.3185, 0.043, 0.7414], ["O", 0.612, 0.9604, 0.6993], ["O", 0.6561, 0.3701, 0.6368], ["Zr", 0.7114, 0.2731, 0.8309], ["O", 0.8233, 0.6768, 0.6369], ["O", 0.0827, 0.72, 0.7976], ["O", 0.464, 0.808, 0.8583], ["O", 0.5326, 0.029, 0.9594], ["O", 0.8491, 0.1477, 0.961], ["O", 0.3144, 0.8526, 0.6962], ["Ta", 0.1584, 0.1754, 0.6608], ["Zr", 0.6137, 0.9153, 0.9338], ["O", 0.4465, 0.4491, 0.964], ["O", 0.2346, 0.5699, 0.871], ["Zr", 0.948, 0.5442, 0.7736], ["O", 0.1593, 0.1604, 0.9187], ["O", 0.9589, 0.4647, 0.9627], ["Zr", 0.8346, 0.5048, 0.9394], ["O", 0.9853, 0.8496, 0.9075], ["O", 0.8547, 0.9169, 0.7896], ["O", 0.7417, 0.6591, 0.8664], ["O", 0.3194, 0.8854, 0.8146], ["O", 0.1751, 0.8548, 0.9605], ["Ta", 0.1234, 0.8084, 0.8346], ["O", 0.6294, 0.3753, 0.8524], ["Ta", 0.6162, 0.4715, 0.8838], ["O", 0.7703, 0.4974, 0.687], ["O", 0.8295, 0.4606, 0.739], ["O", 0.4944, 0.0125, 0.6401], ["Ta", 0.685, 0.5289, 0.6567]]}, "definitions": "The barrier for holes is the channel's valence edge less the insulator's, and that for electrons is the insulator's conduction edge less the channel's. By our own rule, the glass's valence edge passes over one filled level for every 20 anions, which in oxides usually puts it 0.2 to 0.7 eV under the highest, and with nitrogen can put it further. Its conduction edge passes over up to as many empty levels that are spread over fewer than ten atoms.", "run_times": ["r²SCAN and HSE06 on the channel's crystal (4 atoms): 11 s on 16 vCPUs (Intel Xeon).", "melt, quench and vibrations of the glass with PET-MAD, 6 runs (104 atoms): 978 to 2,252 s each on 4 vCPUs (AMD EPYC, Intel Xeon).", "r²SCAN relaxation of the glass in the DFT code, 6 runs (104 atoms): 138 to 628 s each on 16 vCPUs (AMD EPYC, Intel Xeon).", "levels of the glass in the DFT code, once with HSE06 and twice with dielectric-dependent PBE0, 6 runs (104 atoms): 210 to 450 s each on 16 vCPUs (AMD EPYC).", "melt and quench of the insulator on the channel with PET-MAD, 10 runs (281 atoms): 1,207 to 1,515 s each on 16 vCPUs (AMD EPYC).", "r²SCAN relaxation of the stack in the DFT code, 10 runs (371 atoms): 382 to 901 s each on 16 vCPUs (AMD EPYC, Intel Xeon)."]}